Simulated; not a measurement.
{"formula": "KSrCoH6", "space_group": "F-43m", "property": "point defect", "of": {"defect": "Na on Sr's site"}, "method": {"name": "r²SCAN supercell at one k-point, searched from several starting structures in PBEsol, corrected for its size, and set against HSE06's band edges", "program": "VASP 6.6.1, with our DFT code for the band edges and the permittivity, and pydefect 0.10.1 for the correction", "known_error": "Twenty-four acceptors' levels were 0.26 eV from measured ones on average, and mostly too deep; formation energies were 0.5 eV off for Schottky and Frenkel pairs, nearly all in halides, and a like calculation of neutral oxygen vacancies was 0.8 eV off."}, "notes": ["Charges from +1 to −1 were calculated, in a supercell of 72 atoms whose images lie 10.7 Å apart. There, at one mean-value k-point, away from Γ, VASP relaxed eight defect structures with PBEsol, and then, with r²SCAN, the best at each charge that the defect held. A relaxation stops, often at its first step in the second functional, once it is predicted to gain under 4 meV more in the first or 8 meV in the second, and that gain is counted. One that runs out of steps may have up to 50 meV left. The size correction (after Kumagai and Oba) uses a static permittivity of 7.7.", "Only the nearest neighbours are listed, so longer bonds may be left out.", "The remaining notes are on the crystal's structure and ground state.", "The gap in r²SCAN is typically 20 to 30% too narrow, by our tests."], "caution": "Some of these results are doubtful; see the notes after them.", "values": {"stable_charges": null, "transition_levels": null, "formation_energy_with_fermi_level_at_valence_band_top_eV": null, "formation_energy_with_fermi_level_in_mid_gap_eV": null}, "structure": {"cell": {"a": 7.536}, "sites": [["K", "4a", 0, 0, 0], ["Sr", "4b", 0.5, 0.5, 0.5], ["Co", "4c", 0.25, 0.25, 0.25], ["H", "24g", 0.0448, 0.25, 0.25]], "relaxed_in": "r²SCAN", "starting_structure": "a calculated one, made by putting other elements into a structure from the Materials Project or the Crystallography Open Database and relaxing it with the learned potential PET-OMat"}, "ground_state": {"method": "r²SCAN", "program": "our DFT code", "energy_above_hull_meV_per_atom": 0, "magnetic_order": "none"}, "notes_on_the_results": {"notes": ["The band edges are HSE06's, by our DFT code, 4.4 eV apart. Aligned by the mean electrostatic potential, HSE06's valence-band top lies 1.50 eV below r²SCAN's, and its conduction-band bottom 0.50 eV above r²SCAN's, whose gap is 2.37 eV with the supercell's settings. Unless it is said below, a deep level stays put while those edges move, so its depth changes by that edge's shift.", "The defect's levels aren't settled, since at a charge of +1 and 0 a run didn't finish or didn't settle.", "The study goes on without counting those runs of the defect, so none of the numbers below is settled. That leaves no calculated state at a charge of +1, though one there may be stable. It may lie far lower, so any formation energy below may be far too high, and any charge beyond those that were calculated is a guess. As the Fermi level rises through the gap, the defect's charge goes from 0 to −1. (0/−1) lies 1.95 eV above the valence-band top and 2.43 eV below the conduction-band bottom. A missing state could only deepen the acceptor level.", "At a charge of −1, it has 12 H at 2.68 to 2.80 Å and 4 Co at 3.29 to 3.39 Å, where Sr had 12 H at 2.69 Å and 4 Co at 3.26 Å. At a charge of 0, with one unpaired electron and 92% of the atoms' spin on four Co, it has 12 H at 2.68 to 2.78 Å and 4 Co at 3.29 to 3.37 Å, where Sr had 12 H at 2.69 Å and 4 Co at 3.26 Å.", "Formation energy, not settled: 2.50 eV with the Fermi level in mid-gap (2.74 eV at the valence-band top and 0.31 eV at the conduction-band bottom), with chemical potentials, counted from the elements at 0 K, of −0.20 eV for Na and −0.96 eV for Sr, in equilibrium with elemental Co, solid KH from the Materials Project, solid Sr₂CoH₆ (structure by analogy) and solid NaSrCoH₆ from our own calculations. By these energies the crystal can't form from H₂ at 1000 K and 1 bar (−0.71 eV for H), so the growth that needs the least of that gas is taken, whether or not it is the best.", "At a charge of 0 the defect can capture an electron from the conduction-band bottom, which frees 2.43 eV. Its luminescence isn't settled, since its levels aren't, so these numbers are only for information. The atoms then move, by 1.9 amu^½ Å in mass-weighted distance, and give 0.50 eV to phonons, so the emission peaks at 1.92 eV. Of that relaxation, 0.38 eV is the correction for the cell's size, mostly for the ions' polarisation beyond it. The motion and its forces are only those within the cell. By the forces that set off that motion, the phonons' mean energy is 75 meV, and so the Huang–Rhys factor is 6.7. That makes the band 0.46 eV wide at half its height in the cold, and 0.48 eV at 300 K. The two states' parabolas cross 1.8 eV up, which is the classical barrier to capture without light. Any error in HSE06's gap passes into these energies.", "At a charge of +1 and 0 at least one starting structure didn't settle, or rearranged the whole cell, and is left out."]}, "run_times": {"this_property": ["Our DFT code, r²SCAN single point (9 atoms, 5×5×5 k-mesh): 6 s on 4 vCPUs (Intel Xeon).", "Our DFT code, HSE06 single point with band energies (9 atoms, 5×5×5 k-mesh, bands at 2 k-points): 15 s on 16 vCPUs (Intel Xeon).", "Our DFT code, r²SCAN single point with band energies (9 atoms, 6×6×6 k-mesh, bands at 4 k-points): 9 s on 4 vCPUs (Intel Xeon).", "Our DFT code, r²SCAN DFPT Γ-point phonons, permittivity and Born charges with their ground state (9 atoms, 5×5×5 k-mesh, further k-points of its own for the field's response): 47 s on 4 vCPUs (Intel Xeon).", "pydefect, finite-size charge corrections, 12 runs: 2 to 3 s each on 4 vCPUs (AMD EPYC), summing to 33 s.", "Its runs, timed or not, include those on the perfect crystal, and any on an element, but not those behind its hull of competing phases."]}}